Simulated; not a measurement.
{"formula": "NbCo4In", "space_group": "F-43m", "property": "Bader charges", "method": {"name": "r²SCAN, with Bader's analysis of the density", "program": "our DFT code", "known_error": "In our tests on over 100 crystals, our DFT code's and VASP's mean charges of an element differed by 0.01 e in the median, and by about 0.3 e at most, in perchlorates, where our DFT code's match a calculation with all the electrons."}, "notes": ["A Bader charge is not an oxidation state: in a salt it's usually smaller, and in an alloy it also counts how the atoms share the space.", "Our own script averages the atoms' charges, and gives any maximum of the density on a bond between two like atoms of a non-metal or metalloid to those atoms.", "Electrons between the atoms, as in an electride, count as an atom's unless the density has a maximum there.", "The remaining notes are on the crystal's structure and ground state.", "r²SCAN puts the magnetic metals Cr, Fe and Co too low in energy beside many of their compounds, so one that has been made can seem unstable, most of all where that element is among its competing phases.", "r²SCAN can give a metal moments that are too large, or that the real one lacks, and can choose the wrong order."], "structure": {"cell": {"a": 6.834}, "sites": [["Nb", "4a", 0, 0, 0], ["Co", "16e", 0.6259, 0.6259, 0.6259], ["In", "4c", 0.25, 0.25, 0.25]], "relaxed_in": "r²SCAN", "starting_structure": "a calculated one from the Alexandria database"}, "values": {"mean_charges_e": {"Nb": 1.07, "Co": -0.32, "In": 0.22}, "mean_basin_volumes_Å3": {"Nb": 14.4, "Co": 12.3, "In": 16.1}}, "ground_state": {"method": "r²SCAN", "program": "our DFT code", "energy_above_hull_meV_per_atom": 79, "magnetic_order": "ferromagnetic"}, "notes_on_the_results": {"notes": ["The remaining notes are on the crystal's structure and ground state.", "The search of magnetic orders also led to another form, with space group R3m and 13.32 Å³ per atom, which is 3 meV per atom lower."]}, "run_times": {"this_property": ["Our DFT code, r²SCAN single point with Bader charges (6 atoms, 10×10×10 k-mesh, spin-polarised): 41 s on 4 vCPUs (AMD EPYC)."]}}